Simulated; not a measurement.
{"formula": "Li2Cu2NpS4", "space_group": "C2/m", "property": "refractive index and optical absorption", "method": {"name": "r²SCAN by independent particles, moved to HSE06's gap, without excitons, local fields, phonons or spin–orbit coupling", "program": "dft", "known_error": "We have no test on magnets, and in our tests on 54 other crystals with direct gaps over 1.2 eV, it missed the refractive index measured below the gap by 3% on average."}, "notes": ["Spin–orbit coupling, which is left out, splits a partly filled f shell, and may change the gap and this spectrum markedly.", "The onsets share the error of HSE06's gap. We have no test on such magnets, and in our tests on four magnetic dioxides of actinides HSE06 missed the measured gap by 0.3 eV on average.", "The remaining notes are on the crystal's structure and ground state.", "A partly filled 5f shell has several states in r²SCAN, and a calculation can end in one that is up to 0.1 eV per atom above the lowest, with another gap and another ranking of the magnetic orders.", "The ground state's moments on neptunium are the spins alone, without the orbital moments that spin–orbit coupling brings. The real moments on neptunium, and their order, may be quite different, or they may vanish.", "r²SCAN puts the filled 5f levels of neptunium too high and the empty ones too low, so the real gap may be much wider than r²SCAN's.", "r²SCAN can choose the wrong magnetic order, or give one to a crystal that really has none."], "caution": "Some of these results are doubtful; see the notes after them.", "structure": {"cell": {"a": 13.848, "b": 3.778, "c": 7.495, "beta": 121.1}, "sites": [["Li", "4i", 0.1436, 0, 0.7265], ["Cu", "4i", 0.3235, 0, 0.6166], ["Np", "2a", 0, 0, 0], ["S", "4i", 0.2261, 0, 0.2509], ["S", "4i", 0.4856, 0, 0.2454]], "relaxed_in": "r²SCAN", "starting_structure": "a calculated one from the Alexandria database"}, "values": {"refractive_index_at_long_wavelengths": 2.59, "electronic_permittivity": 6.72, "refractive_index_at_589_nm": 2.98, "refractive_index_at_589_nm_by_polarisation": {"at 28° from c": 2.59, "along b": 2.76, "at 59° from a": 3.51}, "birefringence_at_long_wavelengths": 0.41, "birefringence_at_589_nm": 0.921, "abbe_number": null, "onset_of_direct_absorption_at_1_per_μm_eV": 1.84, "onset_above_band_gap_eV": 0.13, "onset_of_direct_absorption_at_10_per_μm_eV": 2.45, "direct_absorption_at_589_nm_per_μm": 2.0, "efficiency_of_an_ideal_solar_cell_0.5_μm_thick_by_direct_absorption_percent": 23.0}, "ground_state": {"method": "r²SCAN", "program": "dft", "energy_above_hull_meV_per_atom": 6, "magnetic_order": "antiferromagnetic"}, "notes_on_the_results": {"notes": ["Every transition is moved up by 0.96 eV, which makes the least direct gap 1.83 eV, as in HSE06. The band gap in HSE06 is 1.70 eV, and without phonons nothing is absorbed between the two.", "The transition across r²SCAN's least direct gap is weak: its Kane energy 2|p|²/m is 0.14 eV, as a mean over polarisations. The first transition at that point whose mean Kane energy is 1 eV or more lies 2.33 eV higher.", "Some polarisation reaches 1 per μm at 1.83 eV, and at 2.27 eV all of them do, a spread of 0.45 eV. The first polarisation lies along b and the last at 21° from c, 85° apart.", "Up to 9 eV, the mean ε₂, smoothed by 0.1 eV, has peaks of 4.5 at 3.0 eV, 5.8 at 4.3 eV and 6.1 at 5.5 eV.", "Light of 589 nm lies above the direct gap, so the index there is the real part of a complex one, which we haven't tested and which can change fast with the wavelength. The mean index rises by 0.1582 from 656 to 486 nm, for an Abbe number of 12.6, which doesn't count, since the crystal absorbs at or near those wavelengths.", "Sunlight (AM1.5G) offers 22.4 mA/cm² above the band gap of 1.70 eV, of which a film 500 nm thick on a mirror, with no reflection at its front, absorbs 17.9 by direct transitions. With only the radiative loss of a perfect absorber with that gap, a film's efficiency would be 23.0%. That is as uncertain as the absorption near the edge.", "The shift exceeds the gap that it corrects, so the strength of the absorption near the edge is uncertain. Where that absorption is strong, the index is uncertain too, even at long wavelengths. In a magnet one shift for all transitions is crude, and those within an ion's own shell, which colour many such crystals, are missing. With Np, spin–orbit coupling could lower the edge by anything from almost nothing to about 1.2 eV, and no value from this spectrum is corrected for that. If p, d or f levels of Np form a band edge, spin–orbit coupling mixes them, which can brighten a weak or forbidden transition, though not one that parity forbids, and can shrink the spread between polarisations. r²SCAN misplaces the f levels of Np, so the transitions from or to them are unreliable."]}, "run_times": {"this_property": ["HSE06 single point with band energies, 2 runs (18 atoms, 3×3×3 k-mesh, bands at 8 k-points, spin-polarised): 8.8 to 13 min each on 16 vCPUs.", "PBEsol+U single point, 2 runs (18 atoms, 8 k-points, spin-polarised): 17 to 24 s each on 4 vCPUs.", "PBEsol+U search for the lowest filling of the orbitals (18 atoms, 8 k-points, spin-polarised, light settings): 88 s on 4 vCPUs (Intel Xeon).", "r²SCAN single point with independent-particle optics, 2 runs (18 atoms, 120 k-points, spin-polarised): 7.9 min (1 k-point for the optics, 49 empty bands) and 39 min (90 empty bands, k·p interpolation between the k-points) on 16 vCPUs (Intel Xeon).", "Together these used 18 vCPU-hours."]}}